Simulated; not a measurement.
{"formula": "Li5NiCl8", "space_group": "Cmmm", "property": "magnetic ground state among collinear orders", "method": {"name": "r²SCAN+U (U = 2.4 eV on Ni)", "program": "dft", "known_error": "On oxides and halides with a U in our tests, it told rightly whether a magnet has a net moment or is an antiferromagnet in 158 of 184, missed measured ordered moments by 0.3 μB on average, and gave an order to 10 of 11 that really have none. Its competing phases and elements may have used any of our builds. Put on one zero, their energies agreed within 0.13 meV per atom in nine of ten, but about one magnetic run in fifty ended in another state."}, "notes": ["The moments are spins alone, and a site's is that within a sphere whose radius is about 0.4 of its atom's shortest bond.", "A label such as Cl2 counts that element's sites, in the structure's order.", "In our tests on five chlorides and bromides, the gap in r²SCAN with a U was up to 1.5 eV too narrow."], "caution": "Some of these results are doubtful; see the notes after them.", "values": {"magnetic_order": "ferromagnetic", "kind_of_order_is_decided_in_this_method": false, "net_moment_μB_per_formula_unit": 1.0, "magnetisation_T": 0.044, "site_moments_μB": {"Ni": 1.17, "Cl2": 0.07, "Cl3": -0.06}, "list_of_orders": [{"order": "spins opposed in all of the Ni–Ni pairs at 6.31 Å and none at 7.08 Å", "energy_meV_per_magnetic_atom": -0.3}, {"order": "parallel spins", "energy_meV_per_magnetic_atom": 0}, {"order": "spins opposed in half of the Ni–Ni pairs at 6.31 Å and none at 7.08 Å", "energy_meV_per_magnetic_atom": 0.2}, {"order": "spins opposed in all of the Ni–Ni pairs at 6.31 Å and all at 7.08 Å", "energy_meV_per_magnetic_atom": 0.9}]}, "structure": {"cell": {"a": 7.105, "b": 10.439, "c": 7.078}, "sites": [["Li", "2a", 0, 0, 0], ["Li", "8m", 0.25, 0.25, 0.2448], ["Ni", "2d", 0, 0, 0.5], ["Cl", "4i", 0, 0.2504, 0], ["Cl", "4j", 0, 0.2362, 0.5], ["Cl", "8o", 0.2256, 0, 0.2731]], "relaxed_in": "r²SCAN+U (U = 2.4 eV on Ni)", "starting_structure": "a calculated one, made by putting other elements into a structure from the Materials Project or the Crystallography Open Database and relaxing it with the learned potential PET-OMat"}, "ground_state": {"method": "r²SCAN+U", "program": "dft", "energy_above_hull_meV_per_atom": 46}, "notes_on_the_results": {"notes": ["By their coarse meshes of k-points, the list's energies can be several meV off.", "The magnetic order is undecided, since the lowest states are too close to rank with confidence. One of them has opposed spins and no net moment, and the values are for another.", "No state is clearly lower than this one, of those found from seven collinear starts. The list's distances and energies, per Ni, are from rougher runs with fewer k-points, on the structure relaxed from parallel spins. With the full k-points, and relaxed only where that promised a gain, the best other state lies 0.3 meV per Ni lower. That is so slight that parallel spins are shown by convention. In the rougher runs, an opposed order at +1.3 meV per Ni has a gap in r²SCAN+U that is 0.18 eV wider than parallel spins'. The list leaves out further states, from +1.2 up.", "The electrons with a U may settle in several states, and this is the lowest that a search found in this cell."]}}